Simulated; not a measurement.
{"formula": "Mg2SiO4", "space_group": "Cmc2_1", "property": "Seebeck coefficient against doping and temperature", "of": {"carriers": "holes"}, "method": {"name": "Boltzmann equation at a constant relaxation time, on r²SCAN's bands with spin–orbit coupling", "program": "The DFT code and BoltzTraP2 26.3.1", "known_error": "In our only tests with gaps over 1 eV in r²SCAN, on three oxides and TiCoSb, whose gaps reach 2.2 eV, it fell short of all 14 measured coefficients, typically by a third. Our checks add no k-points between the lines that a note describes, so a value can occasionally be off by several times what they show, above all where many bands cross near an edge, as in a supercell."}, "notes": ["Each mass is that of one parabolic band with as many holes and the same conductivity or Seebeck coefficient.", "While one sign of carrier conducts, the coefficient depends on how the relaxation time changes with energy, and not on its length. The second set of values has scattering in proportion to the density of states, which in doped crystals missed measurements by more, nearly always falling short, and sometimes had the wrong sign.", "Doping only moves the Fermi level in the static crystal's bands, which is crude at 10²¹ per cm³. Phonon drag and polarons are left out, and whether the crystal can be so doped or so heated isn't calculated.", "The remaining notes are on the crystal's structure and ground state.", "The gap in r²SCAN is typically 20 to 30% too narrow, by our tests."], "caution": "Some of these results are doubtful; see the notes after them.", "structure": {"cell": {"a": 2.765, "b": 9.376, "c": 9.366}, "sites": [["Mg", "4a", 0, 0.1091, 0], ["Mg", "4a", 0, 0.3613, 0.169], ["Si", "4a", 0, 0.373, 0.8143], ["O", "4a", 0, 0.0061, 0.253], ["O", "4a", 0, 0.2477, 0.361], ["O", "4a", 0, 0.2946, 0.642], ["O", "4a", 0, 0.4548, 0.9776]], "relaxed_in": "r²SCAN", "starting_structure": "a calculated one from the Materials Project"}, "values": {"net_doping_per_cm3": [1e+18, 1e+19, 1e+20, 1e+21], "seebeck_coefficient_microvolt_per_K": {"300 K": [721, 523, 327, 145], "600 K": [799, 600, 402, 208], "900 K": [845, 646, 448, 252]}, "seebeck_coefficient_with_scattering_by_density_of_states_microvolt_per_K": {"300 K": [649, 451, 257, 95], "600 K": [749, 550, 353, 165], "900 K": [803, 605, 407, 213]}, "seebeck_coefficient_by_axis_microvolt_per_K": {"a": {"300 K": [717, 519, 323, 139], "600 K": [789, 590, 392, 196], "900 K": [831, 633, 435, 238]}, "b": {"300 K": [780, 582, 387, 211], "600 K": [879, 680, 482, 286], "900 K": [908, 710, 511, 312]}, "c": {"300 K": [747, 549, 354, 177], "600 K": [846, 647, 450, 256], "900 K": [897, 698, 500, 304]}}, "conductivity_over_relaxation_time_1e18_per_ohm_m_s": {"300 K": [0.013, 0.13, 1.3, 12], "600 K": [0.0094, 0.094, 0.93, 8.6], "900 K": [0.0072, 0.072, 0.72, 6.8]}, "conductivity_over_relaxation_time_by_axis_1e18_per_ohm_m_s": {"a": {"300 K": [0.036, 0.36, 3.5, 31], "600 K": [0.024, 0.24, 2.4, 21], "900 K": [0.017, 0.17, 1.7, 16]}, "b": {"300 K": [0.00096, 0.0096, 0.097, 1.0], "600 K": [0.0012, 0.012, 0.12, 1.3], "900 K": [0.0013, 0.013, 0.13, 1.4]}, "c": {"300 K": [0.0032, 0.032, 0.31, 3.1], "600 K": [0.003, 0.03, 0.3, 3.0], "900 K": [0.0029, 0.029, 0.29, 2.9]}}, "fermi_level_below_the_valence_band_top_eV": {"300 K": [-0.15, -0.09, -0.03, 0.04], "600 K": [-0.37, -0.25, -0.13, 0.0], "900 K": [-0.61, -0.43, -0.25, -0.06]}, "conductivity_mass_in_electron_masses": {"300 K": [2.1, 2.1, 2.1, 2.4], "600 K": [3.0, 3.0, 3.0, 3.3], "900 K": [3.9, 3.9, 3.9, 4.1]}, "seebeck_mass_in_electron_masses": {"300 K": [5.8, 5.8, 5.9, 5.8], "600 K": [5.3, 5.3, 5.3, 5.1], "900 K": [5.1, 5.1, 5.1, 5.0]}, "highest_power_factor_over_relaxation_time_1e10_W_per_m_K2_s": {"300 K": 25, "600 K": 37, "900 K": 43}, "doping_at_that_power_factor_per_cm3": {"300 K": 7e+20, "600 K": 1e+21, "900 K": 1e+21}, "seebeck_coefficient_at_that_power_factor_microvolt_per_K": {"300 K": 168, "600 K": 208, "900 K": 252}, "gap_of_these_bands_eV": 5.75}, "ground_state": {"method": "r²SCAN", "program": "dft", "energy_above_hull_meV_per_atom": 208, "magnetic_order": "none"}, "notes_on_the_results": {"notes": ["The bands have a gap of 5.75 eV, against a gap of 5.75 eV without spin–orbit coupling.", "Within 0.3 eV of their top, the valence bands have maxima at Γ (one valley), at a point near k = (0.16, 0.01, 0) (2 valleys, 0.05 eV lower), at the zone-boundary point k = (0, 1, 0.5) (one valley, 0.06 eV lower), at Γ (one valley, 0.13 eV lower) and further off at other points. Here k is in the reciprocal axes of the conventional cell. Valleys with a barrier of under 15 meV between them count as one. Where two bands cross, the interpolation can make the crossing look like a valley.", "The sums count the calculated bands' states within 1.2 eV of the band edges, with BoltzTraP2's limit on the Fermi function's argument (fd._FD_XMAX) set to 60. For the second set, our script finds the mean squared velocity at each energy in bins of 0.005 meV, on up to eight randomly shifted k-meshes.", "BoltzTraP2 interpolated the bands from 536 k-points that symmetry leaves distinct, and misses further points near the edges by about 1 meV. The crystal's lattice planes lie up to 9.4 Å apart, so each k-point near a band edge was put on a line of 12 across the zone, at right angles to those planes. As a check, the sums were repeated with lines of half as many, and with a Fourier series that is smoother from one line to the next, each time with other random shifts. That changes the given tables of Seebeck coefficients and conductivities by 2% or less, with a coefficient's size taken as at least 86 μV/K and at most 500.", "The values without an axis are for grains of all orientations side by side. It can conduct under 5% as well along b as it does at best, so the coefficient there is of little use.", "The highest power factor is sought among the dopings of 10¹⁷ to 10²¹ per cm³ that give the coefficient the carriers' own sign, and leave the Fermi level within 0.5 eV of the gap. At 600 and 900 K it is still rising at one of those limits.", "The remaining notes are on the crystal's structure and ground state.", "The crystal lies 208 meV per atom above another structure of this formula, a measured one (COD 9014297) in space group Pnma."]}, "run_times": {"this_property": ["r²SCAN+SOC single point with band energies, 3 runs (14 atoms, 80 k-points): from 11 s (bands at 53 k-points) to 15 s (bands at 68 k-points) on 16 vCPUs (AMD EPYC), summing to 40 s.", "r²SCAN+SOC single point with band energies, 2 runs (14 atoms, 80 k-points, bands at 181 k-points): 60 to 64 s each on 4 vCPUs (Intel Xeon).", "BoltzTraP2, band interpolation and Boltzmann transport, 3 runs (14 atoms, 22 bands): from 39 s to 46 s (both of those: 536 irreducible k-points) on 4 vCPUs (AMD EPYC), summing to 2.1 min.", "BoltzTraP2, band interpolation and search for valleys (14 atoms, 22 bands, 180 irreducible k-points): 6 s on 4 vCPUs (AMD EPYC).", "Together these used 28 vCPU-minutes."]}}